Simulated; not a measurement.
{"formula": "Mo3Se4S2", "space_group": "P3m1", "property": "Seebeck coefficient against doping and temperature", "of": {"carriers": "holes"}, "method": {"name": "Boltzmann equation at a constant relaxation time, on r²SCAN's bands with spin–orbit coupling and without rVV10", "program": "The DFT code and BoltzTraP2 26.3.1", "known_error": "In our tests on 18 doped crystals with gaps under 1 eV in r²SCAN, it missed 76 measured coefficients by 24 μV/K in the median, and nine in ten by under 100."}, "notes": ["BoltzTraP2 interpolated the bands from 71 k-points that symmetry leaves distinct, and misses further points near the edges by about 1 meV.", "The undoped values hang on the gap, and the coefficient above all on the assumption that electrons and holes have the same relaxation time. At 300 K they hold only for a perfect crystal, since a real one's defects can outnumber so few carriers. At 300 K the coefficient can be tens of μV/K off, since the sums count no state over 18 kT from the Fermi level.", "Each mass is that of one parabolic band with as many holes and the same conductivity or Seebeck coefficient. Those are of the holes alone, and count the undoped crystal's own among them.", "While one sign of carrier conducts, the coefficient depends on how the relaxation time changes with energy, and not on its length. The second set of values has scattering in proportion to the density of states, which in doped crystals missed measurements by more, nearly always falling short, and sometimes had the wrong sign.", "Doping only moves the Fermi level in the static crystal's bands, which is crude at 10²¹ per cm³. Phonon drag and polarons are left out, and whether the crystal can be so doped or so heated isn't calculated."], "caution": "Some of these results are doubtful; see the notes after them.", "values": {"net_doping_per_cm3": [1e+18, 1e+19, 1e+20, 1e+21], "seebeck_coefficient_microvolt_per_K": {"300 K": [507, 313, 148, 51], "600 K": [268, 424, 244, 98], "900 K": [-64, 217, 299, 138]}, "seebeck_coefficient_with_scattering_by_density_of_states_microvolt_per_K": {"300 K": [443, 249, 88, 19], "600 K": [94, 340, 169, 41], "900 K": [-232, 1, 212, 68]}, "seebeck_coefficient_by_axis_microvolt_per_K": {"a": {"300 K": [523, 328, 158, 47], "600 K": [251, 430, 247, 96], "900 K": [-80, 205, 300, 137]}, "c": {"300 K": [432, 233, 38, 103], "600 K": [536, 358, 197, 122], "900 K": [507, 454, 296, 146]}}, "conductivity_over_relaxation_time_1e18_per_ohm_m_s": {"300 K": [0.023, 0.23, 2.1, 21], "600 K": [0.036, 0.21, 2.1, 20], "900 K": [0.31, 0.34, 2.0, 19]}, "conductivity_over_relaxation_time_by_axis_1e18_per_ohm_m_s": {"a": {"300 K": [0.029, 0.29, 2.9, 29], "600 K": [0.05, 0.3, 3.0, 28], "900 K": [0.45, 0.48, 2.9, 26]}, "c": {"300 K": [0.012, 0.11, 0.53, 4.6], "600 K": [0.0065, 0.052, 0.39, 4.1], "900 K": [0.024, 0.049, 0.37, 3.6]}}, "undoped_seebeck_coefficient_microvolt_per_K": {"300 K": -338, "600 K": -172, "900 K": -100}, "undoped_seebeck_coefficient_with_scattering_by_density_of_states_microvolt_per_K": {"300 K": -338, "600 K": -304, "900 K": -252}, "undoped_seebeck_coefficient_by_axis_microvolt_per_K": {"a": {"300 K": -420, "600 K": -194, "900 K": -114}, "c": {"300 K": 1012, "600 K": 608, "900 K": 513}}, "undoped_conductivity_over_relaxation_time_1e18_per_ohm_m_s": {"300 K": 7.7e-05, "600 K": 0.033, "900 K": 0.31}, "undoped_conductivity_over_relaxation_time_by_axis_1e18_per_ohm_m_s": {"a": {"300 K": 0.00011, "600 K": 0.048, "900 K": 0.46}, "c": {"300 K": 1.3e-05, "600 K": 0.0028, "900 K": 0.022}}, "undoped_carriers_of_each_sign_per_cm3": {"300 K": 1100000000000000.0, "600 K": 5.2e+17, "900 K": 5.4e+18}, "fermi_level_below_the_valence_band_top_eV": {"300 K": [-0.09, -0.03, 0.06, 0.25], "600 K": [-0.23, -0.12, 0.02, 0.23], "900 K": [-0.28, -0.22, -0.05, 0.2]}, "conductivity_mass_in_electron_masses": {"300 K": [1.2, 1.2, 1.3, 1.4], "600 K": [1.3, 1.3, 1.3, 1.4], "900 K": [1.4, 1.4, 1.4, 1.5]}, "seebeck_mass_in_electron_masses": {"300 K": [1.1, 1.1, 1.3, 1.7], "600 K": [1.4, 1.4, 1.5, 1.8], "900 K": [1.6, 1.6, 1.6, 1.8]}, "highest_power_factor_over_relaxation_time_1e10_W_per_m_K2_s": {"300 K": 6.2, "600 K": 19, "900 K": 35}, "doping_at_that_power_factor_per_cm3": {"300 K": 3e+20, "600 K": 7e+20, "900 K": 1e+21}, "seebeck_coefficient_at_that_power_factor_microvolt_per_K": {"300 K": 93, "600 K": 114, "900 K": 138}, "with_a_coefficient_of_at_least_100_microvolt_per_K": {"highest_power_factor_over_relaxation_time_1e10_W_per_m_K2_s": {"300 K": 6.1}, "doping_at_that_power_factor_per_cm3": {"300 K": 3e+20}, "seebeck_coefficient_at_that_power_factor_microvolt_per_K": {"300 K": 102}}, "gap_of_these_bands_eV": 0.54}, "structure": {"cell": {"a": 3.258, "c": 19.924}, "sites": [["Mo", "1a", 0, 0, 0], ["Mo", "1a", 0, 0, 0.3496], ["Mo", "1b", "1/3", "2/3", 0.6691], ["Se", "1a", 0, 0, 0.5852], ["Se", "1a", 0, 0, 0.7532], ["Se", "1b", "1/3", "2/3", 0.084], ["Se", "1b", "1/3", "2/3", 0.916], ["S", "1b", "1/3", "2/3", 0.2729], ["S", "1b", "1/3", "2/3", 0.4265]], "relaxed_in": "r²SCAN+rVV10", "starting_structure": "a calculated one from the Alexandria database"}, "ground_state": {"method": "r²SCAN+rVV10", "program": "dft", "energy_above_hull_meV_per_atom": 20, "magnetic_order": "none"}, "notes_on_the_results": {"notes": ["The undoped crystal's own electrons and holes change the coefficient by 10 μV/K or more up to 10¹⁸ per cm³ at 600 K and up to 10¹⁹ at 900 K, and the second set's often at heavier doping and lower temperature too. Those values, of which some even have their sign reversed, hang on the gap, and on giving electrons and holes the same relaxation time. r²SCAN usually makes a gap too narrow. HSE06 gives these bands a gap of 0.83 eV.", "The bands have a gap of 0.54 eV, against a gap of 0.55 eV without spin–orbit coupling.", "Within 0.3 eV of their top, the valence bands have maxima at A (one valley), at H (2 valleys, in one spin–orbit branch, 0.10 eV lower), at H (2 valleys, in one spin–orbit branch, 0.12 eV lower) and at Γ (one valley, 0.19 eV lower). Valleys with a barrier of under 15 meV between them count as one. Where the coupling parts the spins, a valley that is named for a point may lie beside it.", "In so long a cell, one of the valleys that are listed at Γ and A may be only another's fold along c.", "The values without an axis are for grains of all orientations side by side. It can conduct under 5% as well along c as it does at best, so the coefficient there is of little use, and a few carriers of the other sign can set it.", "The highest power factor is sought among the dopings of 10¹⁷ to 10²¹ per cm³ that give the coefficient the carriers' own sign, and leave the Fermi level within 0.5 eV of the gap. At 900 K it is still rising at one of those limits. At 300 K its coefficient is under 100 μV/K in size, so the carriers' own conduction of heat would leave a poor thermoelectric.", "The remaining notes are on the crystal's structure and ground state.", "The crystal lies 20 meV per atom above another structure of this formula, one from our own calculations in space group Cmcm.", "At its size, the gap in r²SCAN+rVV10 is typically 20 to 40% too narrow, by our tests, and can be under half the real one."]}, "run_times": {"this_property": ["r²SCAN single point, 2 runs (9 atoms): 12 s (98 k-points) and 15 s (288 k-points) on 4 vCPUs (AMD EPYC).", "r²SCAN single point with band energies, 3 runs (9 atoms, 144 k-points): from 11 s (bands at 9 k-points) to 27 s (bands at 105 k-points) on 4 vCPUs (AMD EPYC), summing to 55 s.", "r²SCAN+SOC single point with band energies, 3 runs (9 atoms, 144 k-points): from 12 s (bands at 10 k-points) to 22 s (bands at 55 k-points) on 16 vCPUs (AMD EPYC), summing to 54 s.", "BoltzTraP2, band interpolation and Boltzmann transport (9 atoms, 16 bands, 71 irreducible k-points): 6 s on 4 vCPUs (Intel Xeon).", "BoltzTraP2, band interpolation and search for valleys (9 atoms, 16 bands, 71 irreducible k-points): 3 s on 4 vCPUs (Intel Xeon).", "Together these used 20 vCPU-minutes."]}}